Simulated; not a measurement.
{"formula": "Si3N4", "space_group": "Fd-3m", "property": "relaxed structure and ground state", "method": {"name": "LDA", "program": "dft", "in_general": "The crystal is relaxed with density functional theory in a plane-wave PAW code, using LDA, the local density approximation, with spin. DFT starts from a learned potential's guess (PET-MAD or PET-OMat) where that lies near the starting structure, and from the starting structure too where the guess goes far. A few collinear magnetic orders are tried wherever a moment survives, and the relaxation keeps the starting symmetry unless such an order lowers it. All this is at 0 K, for perfectly ordered crystals, without zero-point energy, spin–orbit coupling, a Hubbard U or long-range dispersion forces.", "caveats": ["Its PAW files were made for PBE, and in tests two programs' LDA formation energies typically differed by 0.01 eV per atom, and by 0.02 in oxides."]}, "structure": {"origin_choice": 2, "cell": {"a": 7.691}, "sites": [["Si", "8a", 0.125, 0.125, 0.125], ["Si", "16d", 0.5, 0.5, 0.5], ["N", "32e", 0.2574, 0.2574, 0.2574]], "relaxed_in": "LDA", "starting_structure": "a calculated one from the Open Quantum Materials Database", "before_relaxation": {"space_group": "Fd-3m", "origin_choice": 2, "cell": {"a": 7.747}, "sites": [["Si", "8a", 0.125, 0.125, 0.125], ["Si", "16d", 0.5, 0.5, 0.5], ["N", "32e", 0.2574, 0.2574, 0.2574]]}}, "values": {"volume_Å3_per_atom": 8.12, "density_g_per_cm3": 4.1, "formation_energy_eV_per_atom": -1.374, "band_gap_eV": 3.36, "least_direct_gap_eV": 3.39, "magnetic_order": "none"}, "notes_on_the_results": {"notes": ["Relaxed Si₃N₄: space group Fd-3m, 14 atoms in the primitive cell, 8.12 Å³ per atom, 4.10 g/cm³", "Neighbours: Si1 has 4 N at 1.76 Å [SiN₄ tetrahedron]. Si2 has 6 N at 1.87 Å [SiN₆ octahedron, angles 86 to 94°]. N has 4 Si (1 at 1.76 and 3 at 1.87 Å). The shortest Si–Si distance is 2.72 Å.", "Formation energy: −1.374 eV per atom, from Si (space group Fd-3m) and N₂ molecules.", "Magnetism: no moments survive from a start with parallel spins.", "Band gap (LDA): 3.36 eV, indirect, from a point near k = (0.29, 0.29, 0) to Γ. The least direct gap is 3.39 eV, at Γ. Here k is in the reciprocal axes of the conventional cell."]}, "run_times": {"this_calculation": ["LDA single point, 2 runs (14 atoms): 3 s (5×5×5 k-mesh, spin-polarised) and 3 s (7×7×7 k-mesh) on 4 vCPUs (AMD EPYC).", "LDA relaxation (14 atoms, 5×5×5 k-mesh, 5 steps): 4 s on 4 vCPUs (AMD EPYC).", "LDA single point with band energies, 3 runs (14 atoms, 5×5×5 k-mesh): from 4 s (bands at 30 k-points) to 7 s (bands at 16 k-points) on 4 vCPUs (AMD EPYC), summing to 16 s.", "Together these used 1.7 vCPU-minutes."]}}